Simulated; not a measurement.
{"formula": "Ge3N4", "space_group": "Fd-3m", "property": "relaxed structure and ground state", "method": {"name": "PBE+D3", "program": "dft", "in_general": "The crystal is relaxed with density functional theory in a plane-wave PAW code, using PBE+D3, with spin. That is PBE, a GGA functional, with the D3(BJ) correction for dispersion forces. DFT starts from a learned potential's guess (PET-MAD or PET-OMat) where that lies near the starting structure, and from the starting structure too where the guess goes far. A few collinear magnetic orders are tried wherever a moment survives, and the relaxation keeps the starting symmetry unless such an order lowers it. All this is at 0 K, for perfectly ordered crystals, without zero-point energy, spin–orbit coupling or a Hubbard U."}, "values": {"volume_Å3_per_atom": 10.05, "density_g_per_cm3": 6.46, "formation_energy_eV_per_atom": -0.051, "band_gap_eV": 2.12, "least_direct_gap_eV": 2.14, "magnetic_order": "none"}, "structure": {"origin_choice": 2, "cell": {"a": 8.257}, "sites": [["Ge", "8a", 0.125, 0.125, 0.125], ["Ge", "16d", 0.5, 0.5, 0.5], ["N", "32e", 0.2581, 0.2581, 0.2581]], "relaxed_in": "PBE+D3", "starting_structure": "a calculated one from the Materials Project", "before_relaxation": {"space_group": "Fd-3m", "origin_choice": 2, "cell": {"a": 8.312}, "sites": [["Ge", "8a", 0.125, 0.125, 0.125], ["Ge", "16d", 0.5, 0.5, 0.5], ["N", "32e", 0.2582, 0.2582, 0.2582]]}}, "notes_on_the_results": {"notes": ["Relaxed Ge₃N₄: space group Fd-3m, 14 atoms in the primitive cell, 10.05 Å³ per atom, 6.46 g/cm³", "Neighbours: Ge1 has 4 N at 1.90 Å [GeN₄ tetrahedron]. Ge2 has 6 N at 2.00 Å [GeN₆ octahedron, angles 86 to 94°]. N has 4 Ge (1 at 1.90 and 3 at 2.00 Å). The shortest Ge–Ge distance is 2.92 Å.", "Formation energy: −0.051 eV per atom, from Ge (space group Fd-3m) and N₂ molecules.", "Magnetism: no moments survive from a start with parallel spins.", "Band gap (PBE+D3): 2.12 eV, indirect, from a point near k = (0.56, 0.56, 0) to Γ. The least direct gap is 2.14 eV, at Γ. Here k is in the reciprocal axes of the conventional cell."]}, "run_times": {"this_calculation": ["PBE+D3 single point, 2 runs (14 atoms): 6 s (7×7×7 k-mesh) and 8 s (4×4×4 k-mesh, spin-polarised) on 4 vCPUs (AMD EPYC).", "PBE+D3 relaxation (14 atoms, 4×4×4 k-mesh, 5 steps): 17 s on 4 vCPUs (AMD EPYC).", "PBE+D3 single point with band energies, 2 runs (14 atoms, 4×4×4 k-mesh): 3 s (bands at 9 k-points) and 5 s (bands at 33 k-points) on 4 vCPUs (AMD EPYC).", "s-dftd3, D3 dispersion energies at several volumes (14 atoms): 1 s on 4 vCPUs (AMD EPYC).", "Together these used 2.7 vCPU-minutes."]}}